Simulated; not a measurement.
{"material": "amorphous Sc₀.₈Zr₀.₂O₀.₉₇N₀.₄₂ on 4H-SiC", "family": "amorphous insulators on GaN and silicon carbide", "design": {"channel": "4H-SiC", "host": "Sc", "guest": "Zr", "share": 0.2, "nitrogen": 0.3}, "what": "one periodic stack of amorphous Sc₀.₈Zr₀.₂O₀.₉₇N₀.₄₂ and 4H-SiC(0001), with two interfaces", "formula": "Sc36Zr9C120H24N22O51Si120", "method": "Quenched from the melt with the learned potential PET-MAD, and partly relaxed in r²SCAN with the channel's inner planes held. The barriers use this stack's line-up, HSE06 edges for the channel, and dielectric-dependent PBE0 edges for the vibrating glass. The channel is two mirrored halves, whose backs are capped with hydrogen and face each other across a gap.", "check_against_measurements": {"summary": "Barriers for holes were compared with 18 photoemission values from three groups, mostly of simple oxides on GaN. A change of insulator within one group's values was 0.63 eV off, against 1.03 eV for predicting no change, but among the metal oxides alone it was hardly better than predicting no change. Barriers for electrons failed the same check (1.6 eV off, no better than no change), and oxynitrides, the interface's own dipole and the other properties are unchecked.", "properties": {"barrier for holes": {"bar": "missed, with an error in a change of 0.63 eV, where 0.5 was allowed and predicting no change gives 1.03", "least_change_taken_as_resolved": "0.65 eV"}}, "failed": {"barrier for electrons": "an error in a change of 1.63 eV, against a bar of 0.50 and 1.60 for predicting no change"}}, "known_limit": "Against 12 measured cases on GaN and SiC, ten of this method's conduction edges were within about 0.8 eV, as often high as low. MgO's was about 3 eV too low, and that of an oxide of Al and Ti 1.5 eV too high. So a change in the barrier for electrons between insulators was no better than predicting none.", "caveats": ["By our own rule, a cell is partly crystallised if its cations' strongest Bragg peak is over half a perfect crystal's. Glassy ones have 0.15 to 0.4 of it, and some lie between.", "The hybrid's gaps of these glasses can miss those of real films by about 2 eV either way. Silica's is 9.9 eV against a measured 8.9 (Afanas'ev and Stesmans, 2000), and MgO's barriers on GaN are 2.3 eV for holes and 0.1 for electrons, against a measured 1.2 and 2.8 (Supardan and colleagues, 2019)."], "quench_ps": 13.8, "partly_crystallised": false, "strongest_bragg_peak_of_the_cations": 0.43, "barriers_ev": {"electrons": -0.476, "holes": 1.344}, "r2scan_gap_at_one_k_point_ev": 1.864, "largest_force_left_ev_angstrom": 0.092, "structure_from_learned_potential": {"lattice_angstrom": [[9.228, 5.328, 0.0], [-9.228, 5.328, 0.0], [0.0, 0.0, 46.701]], "sites_fractional": [["Si", 0.9991, 0.5033, 0.5871], ["Si", 0.1674, 0.841, 0.5875], ["Si", 0.0003, 0.0053, 0.5879], ["Si", 0.1699, 0.3406, 0.5878], ["Si", 0.3349, 0.6703, 0.5876], ["Si", 0.3308, 0.1683, 0.5875], ["Si", 0.5012, 0.5015, 0.5865], ["Si", 0.6675, 0.8368, 0.5852], ["Si", 0.4991, 0.0031, 0.5854], ["Si", 0.6651, 0.3352, 0.5869], ["Si", 0.8337, 0.6727, 0.5868], ["Si", 0.8352, 0.1742, 0.5873], ["C", 0.1669, 0.6713, 0.5746], ["C", 0.3328, 0.0036, 0.5731], ["C", 0.1662, 0.1709, 0.5743], ["C", 0.3346, 0.5038, 0.5734], ["C", 0.4999, 0.8364, 0.5731], ["C", 0.4986, 0.3334, 0.5736], ["C", 0.6671, 0.6694, 0.573], ["C", 0.8351, 0.0055, 0.5735], ["C", 0.6671, 0.1701, 0.573], ["C", 0.8322, 0.5033, 0.5739], ["C", 0.0006, 0.8391, 0.5736], ["C", 0.0025, 0.3386, 0.5737], ["Si", 0.1667, 0.6674, 0.5335], ["Si", 0.333, 0.0006, 0.5328], ["Si", 0.1665, 0.1673, 0.5334], ["Si", 0.3332, 0.5004, 0.5331], ["Si", 0.4997, 0.8335, 0.5327], ["Si", 0.4994, 0.3328, 0.5331], ["Si", 0.6667, 0.667, 0.5327], ["Si", 0.8341, 0.0012, 0.533], ["Si", 0.6669, 0.1674, 0.5328], ["Si", 0.833, 0.5004, 0.5331], ["Si", 0.0001, 0.8346, 0.5331], ["Si", 0.0007, 0.3343, 0.5332], ["C", 0.1667, 0.5, 0.5195], ["C", 0.3333, 0.8333, 0.5195], ["C", 0.1667, 1.0, 0.5195], ["C", 0.3333, 0.3333, 0.5195], ["C", 0.5, 0.6667, 0.5195], ["C", 0.5, 0.1667, 0.5195], ["C", 0.6667, 0.5, 0.5195], ["C", 0.8333, 0.8333, 0.5195], ["C", 0.6667, 1.0, 0.5195], ["C", 0.8333, 0.3333, 0.5195], ["C", 0.0, 0.6667, 0.5195], ["C", 0.0, 0.1667, 0.5195], ["Si", 0.1667, 0.5, 0.479], ["Si", 0.3333, 0.8333, 0.479], ["Si", 0.1667, 1.0, 0.479], ["Si", 0.3333, 0.3333, 0.479], ["Si", 0.5, 0.6667, 0.479], ["Si", 0.5, 0.1667, 0.479], ["Si", 0.6667, 0.5, 0.479], ["Si", 0.8333, 0.8333, 0.479], ["Si", 0.6667, 1.0, 0.479], ["Si", 0.8333, 0.3333, 0.479], ["Si", 0.0, 0.6667, 0.479], ["Si", 0.0, 0.1667, 0.479], ["C", 0.1667, 0.6667, 0.4655], ["C", 0.3333, 0.0, 0.4655], ["C", 0.1667, 0.1667, 0.4655], ["C", 0.3333, 0.5, 0.4655], ["C", 0.5, 0.8333, 0.4655], ["C", 0.5, 0.3333, 0.4655], ["C", 0.6667, 0.6667, 0.4655], ["C", 0.8333, 0.0, 0.4655], ["C", 0.6667, 0.1667, 0.4655], ["C", 0.8333, 0.5, 0.4655], ["C", 0.0, 0.8333, 0.4655], ["C", 0.0, 0.3333, 0.4655], ["Si", 0.1667, 0.6667, 0.425], ["Si", 0.3333, 0.0, 0.425], ["Si", 0.1667, 0.1667, 0.425], ["Si", 0.3333, 0.5, 0.425], ["Si", 0.5, 0.8333, 0.425], ["Si", 0.5, 0.3333, 0.425], ["Si", 0.6667, 0.6667, 0.425], ["Si", 0.8333, 0.0, 0.425], ["Si", 0.6667, 0.1667, 0.425], ["Si", 0.8333, 0.5, 0.425], ["Si", 0.0, 0.8333, 0.425], ["Si", 0.0, 0.3333, 0.425], ["C", 1.0, 0.5, 0.4117], ["C", 0.1667, 0.8333, 0.4117], ["C", 0.0, 0.0, 0.4117], ["C", 0.1667, 0.3333, 0.4117], ["C", 0.3333, 0.6667, 0.4117], ["C", 0.3333, 0.1667, 0.4117], ["C", 0.5, 0.5, 0.4117], ["C", 0.6667, 0.8333, 0.4117], ["C", 0.5, 1.0, 0.4117], ["C", 0.6667, 0.3333, 0.4117], ["C", 0.8333, 0.6667, 0.4117], ["C", 0.8333, 0.1667, 0.4117], ["Si", 1.0, 0.5, 0.3711], ["Si", 0.1667, 0.8333, 0.3711], ["Si", 0.0, 0.0, 0.3711], ["Si", 0.1667, 0.3333, 0.3711], ["Si", 0.3333, 0.6667, 0.3711], ["Si", 0.3333, 0.1667, 0.3711], ["Si", 0.5, 0.5, 0.3711], ["Si", 0.6667, 0.8333, 0.3711], ["Si", 0.5, 1.0, 0.3711], ["Si", 0.6667, 0.3333, 0.3711], ["Si", 0.8333, 0.6667, 0.3711], ["Si", 0.8333, 0.1667, 0.3711], ["C", 0.1667, 0.6667, 0.3576], ["C", 0.3333, 0.0, 0.3576], ["C", 0.1667, 0.1667, 0.3576], ["C", 0.3333, 0.5, 0.3576], ["C", 0.5, 0.8333, 0.3576], ["C", 0.5, 0.3333, 0.3576], ["C", 0.6667, 0.6667, 0.3576], ["C", 0.8333, 0.0, 0.3576], ["C", 0.6667, 0.1667, 0.3576], ["C", 0.8333, 0.5, 0.3576], ["C", 0.0, 0.8333, 0.3576], ["C", 0.0, 0.3333, 0.3576], ["H", 0.1667, 0.6667, 0.3347], ["H", 0.3333, 0.0, 0.3347], ["H", 0.1667, 0.1667, 0.3347], ["H", 0.3333, 0.5, 0.3347], ["H", 0.5, 0.8333, 0.3347], ["H", 0.5, 0.3333, 0.3347], ["H", 0.6667, 0.6667, 0.3347], ["H", 0.8333, 0.0, 0.3347], ["H", 0.6667, 0.1667, 0.3347], ["H", 0.8333, 0.5, 0.3347], ["H", 0.0, 0.8333, 0.3347], ["H", 0.0, 0.3333, 0.3347], ["Si", 0.0005, 0.5, 0.9978], ["Si", 0.1633, 0.8315, 0.998], ["Si", 0.9977, 0.0016, 0.999], ["Si", 0.1678, 0.3332, 0.9997], ["Si", 0.3343, 0.6665, 0.9994], ["Si", 0.3301, 0.165, 0.9994], ["Si", 0.498, 0.5003, 0.0015], ["Si", 0.6663, 0.8373, 0.001], ["Si", 0.4944, 0.9978, 0.9989], ["Si", 0.6628, 0.333, 0.9996], ["Si", 0.8343, 0.6696, 0.9999], ["Si", 0.8313, 0.1679, 0.0], ["C", 0.1657, 0.6664, 0.0125], ["C", 0.3295, 0.9985, 0.0128], ["C", 0.1656, 0.1661, 0.0131], ["C", 0.3324, 0.5, 0.0139], ["C", 0.4989, 0.8345, 0.0135], ["C", 0.4971, 0.3324, 0.0134], ["C", 0.6664, 0.6685, 0.0132], ["C", 0.8323, 0.0026, 0.0135], ["C", 0.664, 0.1662, 0.0129], ["C", 0.8325, 0.5003, 0.0125], ["C", 0.9994, 0.8348, 0.0131], ["C", 0.9991, 0.3334, 0.0126], ["Si", 0.1663, 0.6667, 0.0531], ["Si", 0.3322, 0.9994, 0.0534], ["Si", 0.1665, 0.1663, 0.0536], ["Si", 0.3329, 0.4999, 0.054], ["Si", 0.4996, 0.8338, 0.0538], ["Si", 0.4992, 0.3327, 0.0539], ["Si", 0.6668, 0.6671, 0.054], ["Si", 0.8333, 0.0008, 0.054], ["Si", 0.6663, 0.1666, 0.0536], ["Si", 0.8337, 0.5002, 0.0533], ["Si", 0.0004, 0.8337, 0.0535], ["Si", 0.9998, 0.3335, 0.0534], ["C", 0.1667, 0.5, 0.0673], ["C", 0.3333, 0.8333, 0.0673], ["C", 0.1667, 1.0, 0.0673], ["C", 0.3333, 0.3333, 0.0673], ["C", 0.5, 0.6667, 0.0673], ["C", 0.5, 0.1667, 0.0673], ["C", 0.6667, 0.5, 0.0673], ["C", 0.8333, 0.8333, 0.0673], ["C", 0.6667, 1.0, 0.0673], ["C", 0.8333, 0.3333, 0.0673], ["C", 0.0, 0.6667, 0.0673], ["C", 0.0, 0.1667, 0.0673], ["Si", 0.1667, 0.5, 0.1078], ["Si", 0.3333, 0.8333, 0.1078], ["Si", 0.1667, 1.0, 0.1078], ["Si", 0.3333, 0.3333, 0.1078], ["Si", 0.5, 0.6667, 0.1078], ["Si", 0.5, 0.1667, 0.1078], ["Si", 0.6667, 0.5, 0.1078], ["Si", 0.8333, 0.8333, 0.1078], ["Si", 0.6667, 1.0, 0.1078], ["Si", 0.8333, 0.3333, 0.1078], ["Si", 0.0, 0.6667, 0.1078], ["Si", 0.0, 0.1667, 0.1078], ["C", 0.1667, 0.6667, 0.1213], ["C", 0.3333, 0.0, 0.1213], ["C", 0.1667, 0.1667, 0.1213], ["C", 0.3333, 0.5, 0.1213], ["C", 0.5, 0.8333, 0.1213], ["C", 0.5, 0.3333, 0.1213], ["C", 0.6667, 0.6667, 0.1213], ["C", 0.8333, 0.0, 0.1213], ["C", 0.6667, 0.1667, 0.1213], ["C", 0.8333, 0.5, 0.1213], ["C", 0.0, 0.8333, 0.1213], ["C", 0.0, 0.3333, 0.1213], ["Si", 0.1667, 0.6667, 0.1618], ["Si", 0.3333, 0.0, 0.1618], ["Si", 0.1667, 0.1667, 0.1618], ["Si", 0.3333, 0.5, 0.1618], ["Si", 0.5, 0.8333, 0.1618], ["Si", 0.5, 0.3333, 0.1618], ["Si", 0.6667, 0.6667, 0.1618], ["Si", 0.8333, 0.0, 0.1618], ["Si", 0.6667, 0.1667, 0.1618], ["Si", 0.8333, 0.5, 0.1618], ["Si", 0.0, 0.8333, 0.1618], ["Si", 0.0, 0.3333, 0.1618], ["C", 1.0, 0.5, 0.1751], ["C", 0.1667, 0.8333, 0.1751], ["C", 0.0, 0.0, 0.1751], ["C", 0.1667, 0.3333, 0.1751], ["C", 0.3333, 0.6667, 0.1751], ["C", 0.3333, 0.1667, 0.1751], ["C", 0.5, 0.5, 0.1751], ["C", 0.6667, 0.8333, 0.1751], ["C", 0.5, 1.0, 0.1751], ["C", 0.6667, 0.3333, 0.1751], ["C", 0.8333, 0.6667, 0.1751], ["C", 0.8333, 0.1667, 0.1751], ["Si", 1.0, 0.5, 0.2157], ["Si", 0.1667, 0.8333, 0.2157], ["Si", 0.0, 0.0, 0.2157], ["Si", 0.1667, 0.3333, 0.2157], ["Si", 0.3333, 0.6667, 0.2157], ["Si", 0.3333, 0.1667, 0.2157], ["Si", 0.5, 0.5, 0.2157], ["Si", 0.6667, 0.8333, 0.2157], ["Si", 0.5, 1.0, 0.2157], ["Si", 0.6667, 0.3333, 0.2157], ["Si", 0.8333, 0.6667, 0.2157], ["Si", 0.8333, 0.1667, 0.2157], ["C", 0.1667, 0.6667, 0.2292], ["C", 0.3333, 0.0, 0.2292], ["C", 0.1667, 0.1667, 0.2292], ["C", 0.3333, 0.5, 0.2292], ["C", 0.5, 0.8333, 0.2292], ["C", 0.5, 0.3333, 0.2292], ["C", 0.6667, 0.6667, 0.2292], ["C", 0.8333, 0.0, 0.2292], ["C", 0.6667, 0.1667, 0.2292], ["C", 0.8333, 0.5, 0.2292], ["C", 0.0, 0.8333, 0.2292], ["C", 0.0, 0.3333, 0.2292], ["H", 0.1667, 0.6667, 0.2521], ["H", 0.3333, 0.0, 0.2521], ["H", 0.1667, 0.1667, 0.2521], ["H", 0.3333, 0.5, 0.2521], ["H", 0.5, 0.8333, 0.2521], ["H", 0.5, 0.3333, 0.2521], ["H", 0.6667, 0.6667, 0.2521], ["H", 0.8333, 0.0, 0.2521], ["H", 0.6667, 0.1667, 0.2521], ["H", 0.8333, 0.5, 0.2521], ["H", 0.0, 0.8333, 0.2521], ["H", 0.0, 0.3333, 0.2521], ["Sc", 0.9685, 0.6832, 0.7061], ["O", 0.676, 0.4513, 0.7899], ["Zr", 0.8021, 0.3998, 0.7539], ["Zr", 0.6726, 0.8076, 0.7736], ["O", 0.4337, 0.1648, 0.8458], ["O", 0.419, 0.0216, 0.7396], ["Sc", 0.4848, 0.1527, 0.6459], ["Sc", 0.6586, 0.3518, 0.8853], ["Sc", 0.5478, 0.2022, 0.7119], ["O", 0.6621, 0.4879, 0.8513], ["O", 0.1496, 0.102, 0.8514], ["O", 0.7401, 0.0103, 0.7878], ["O", 0.4986, 0.0054, 0.6208], ["N", 0.8114, 0.9963, 0.6707], ["Zr", 0.7905, 0.8075, 0.6531], ["N", 0.9822, 0.9994, 0.9628], ["Sc", 0.1334, 0.2708, 0.8377], ["O", 0.339, 0.2447, 0.7428], ["O", 0.1666, 0.4043, 0.7363], ["O", 0.5113, 0.6905, 0.8968], ["O", 0.1632, 0.8528, 0.6225], ["O", 0.986, 0.5034, 0.6224], ["O", 0.1758, 0.3464, 0.6234], ["O", 0.4994, 0.5033, 0.9655], ["O", 0.8345, 0.8463, 0.9101], ["O", 0.1444, 0.9874, 0.906], ["Zr", 0.756, 0.6559, 0.8197], ["N", 0.8564, 0.8061, 0.7872], ["Sc", 0.9964, 0.8529, 0.9408], ["O", 0.3005, 0.4836, 0.6852], ["O", 0.0024, 0.0139, 0.6239], ["Sc", 0.7906, 0.1213, 0.7031], ["O", 0.4131, 0.8389, 0.8448], ["Sc", 0.3808, 0.9886, 0.8209], ["O", 0.451, 0.801, 0.7824], ["Sc", 0.8205, 0.4977, 0.9428], ["Sc", 0.0322, 0.3364, 0.9397], ["O", 0.504, 0.4977, 0.621], ["Sc", 0.5257, 0.4318, 0.7567], ["O", 0.1718, 0.3332, 0.965], ["Sc", 0.6096, 0.3078, 0.824], ["N", 0.5212, 0.6199, 0.7477], ["O", 0.6687, 0.0264, 0.9044], ["Sc", 0.3342, 0.6262, 0.7568], ["N", 0.4897, 0.0035, 0.9624], ["Sc", 0.4795, 0.8684, 0.8871], ["N", 0.721, 0.2012, 0.7364], ["N", 0.4906, 0.178, 0.9106], ["O", 0.8494, 0.5283, 0.6723], ["Sc", 0.5398, 0.7259, 0.7097], ["N", 0.3494, 0.6655, 0.963], ["O", 0.5826, 0.6786, 0.8125], ["Sc", 0.0786, 0.3353, 0.775], ["Sc", 0.9778, 0.9955, 0.8799], ["Sc", 0.3111, 0.1485, 0.8824], ["N", 0.1354, 0.696, 0.683], ["Sc", 0.1369, 0.5225, 0.701], ["O", 0.0893, 0.1801, 0.7974], ["Sc", 0.3181, 0.9911, 0.9374], ["O", 0.8277, 0.167, 0.9629], ["O", 0.3184, 0.8316, 0.91], ["N", 0.6523, 0.4141, 0.729], ["O", 0.9619, 0.156, 0.9093], ["N", 0.1578, 0.8283, 0.9609], ["Sc", 0.2524, 0.305, 0.7088], ["Sc", 0.2444, 0.0264, 0.7551], ["Sc", 0.3874, 0.6617, 0.8211], ["O", 0.3422, 0.668, 0.6224], ["O", 0.8392, 0.673, 0.9643], ["Sc", 0.7027, 0.6698, 0.886], ["O", 0.734, 0.2629, 0.8503], ["Zr", 0.8207, 0.3517, 0.6528], ["O", 0.6745, 0.844, 0.6204], ["O", 0.9729, 0.8249, 0.6714], ["N", 0.1348, 0.158, 0.6803], ["Sc", 0.5873, 0.0265, 0.7618], ["O", 0.1533, 0.4951, 0.9112], ["N", 0.359, 0.0672, 0.681], ["O", 0.983, 0.5299, 0.7317], ["O", 0.3491, 0.7199, 0.7186], ["O", 0.8417, 0.6886, 0.6218], ["N", 0.9218, 0.1465, 0.8484], ["Zr", 0.6402, 0.1579, 0.9389], ["O", 0.2345, 0.5125, 0.7927], ["Sc", 0.1707, 0.0154, 0.6572], ["N", 0.6734, 0.5106, 0.9122], ["Sc", 0.8375, 0.1974, 0.8826], ["O", 0.335, 0.1696, 0.9637], ["Sc", 0.7946, 0.1651, 0.817], ["O", 0.6652, 0.913, 0.7323], ["N", 0.0016, 0.4957, 0.9607], ["Sc", 0.3886, 0.545, 0.6458], ["Zr", 0.0274, 0.965, 0.813], ["O", 0.6681, 0.8414, 0.9651], ["N", 0.8372, 0.1853, 0.6238], ["O", 0.1267, 0.8682, 0.7278], ["O", 0.5943, 0.6816, 0.6716], ["Sc", 0.3115, 0.4962, 0.89], ["Sc", 0.1929, 0.6646, 0.9402], ["O", 0.28, 0.485, 0.8481], ["Sc", 0.2923, 0.8762, 0.7047], ["N", 0.3436, 0.3343, 0.9011], ["Sc", 0.5146, 0.6755, 0.9442], ["O", 0.8127, 0.3389, 0.91], ["Zr", 0.4687, 0.3419, 0.9358], ["N", 0.2049, 0.9629, 0.7978], ["N", 0.6538, 0.3329, 0.9625], ["O", 0.3244, 0.156, 0.6228], ["N", 0.8788, 0.8129, 0.8489], ["N", 0.66, 0.1662, 0.6746], ["O", 0.9009, 0.3331, 0.7893], ["Sc", 0.8279, 0.9975, 0.9387], ["O", 0.6603, 0.3262, 0.6225], ["Sc", 0.0195, 0.6824, 0.646], ["Sc", 0.6703, 0.0116, 0.643], ["Zr", 0.0147, 0.1898, 0.6514], ["O", 0.5699, 0.1277, 0.7998], ["O", 0.9676, 0.3198, 0.6801]]}, "structure_after_r2scan": {"lattice_angstrom": [[9.228, 5.328, 0.0], [-9.228, 5.328, 0.0], [0.0, 0.0, 46.701]], "sites_fractional": [["Si", 0.9967, 0.4969, 0.5875], ["Si", 0.1646, 0.8358, 0.5882], ["Si", 0.0012, 0.0049, 0.5883], ["Si", 0.172, 0.3373, 0.5858], ["Si", 0.3344, 0.667, 0.5879], ["Si", 0.3292, 0.165, 0.5875], ["Si", 0.5032, 0.5011, 0.5861], ["Si", 0.6678, 0.8317, 0.5852], ["Si", 0.4975, 0.9974, 0.5858], ["Si", 0.6617, 0.3294, 0.5873], ["Si", 0.8324, 0.6677, 0.5863], ["Si", 0.8346, 0.1674, 0.5887], ["C", 0.1651, 0.6669, 0.5752], ["C", 0.3316, 0.9994, 0.5737], ["C", 0.1663, 0.1677, 0.5735], ["C", 0.3362, 0.5027, 0.5729], ["C", 0.5, 0.8325, 0.5733], ["C", 0.4976, 0.331, 0.5738], ["C", 0.6678, 0.6667, 0.5723], ["C", 0.8343, 0.0015, 0.574], ["C", 0.6668, 0.1658, 0.5739], ["C", 0.8305, 0.498, 0.5741], ["C", 0.9998, 0.8366, 0.5741], ["C", 0.0011, 0.3336, 0.5741], ["Si", 0.1663, 0.6667, 0.5337], ["Si", 0.3326, 0.9997, 0.5331], ["Si", 0.1665, 0.1665, 0.533], ["Si", 0.3338, 0.5006, 0.5328], ["Si", 0.4997, 0.8328, 0.5328], ["Si", 0.4993, 0.3324, 0.5331], ["Si", 0.6669, 0.6666, 0.5324], ["Si", 0.834, 0.0007, 0.5332], ["Si", 0.6671, 0.1665, 0.5332], ["Si", 0.8325, 0.4993, 0.5332], ["Si", 0.0001, 0.8344, 0.5333], ["Si", 0.9998, 0.3331, 0.5333], ["C", 0.1667, 0.5, 0.5195], ["C", 0.3333, 0.8333, 0.5195], ["C", 0.1667, 1.0, 0.5195], ["C", 0.3333, 0.3333, 0.5195], ["C", 0.5, 0.6667, 0.5195], ["C", 0.5, 0.1667, 0.5195], ["C", 0.6667, 0.5, 0.5195], ["C", 0.8333, 0.8333, 0.5195], ["C", 0.6667, 1.0, 0.5195], ["C", 0.8333, 0.3333, 0.5195], ["C", 0.0, 0.6667, 0.5195], ["C", 0.0, 0.1667, 0.5195], ["Si", 0.1667, 0.5, 0.479], ["Si", 0.3333, 0.8333, 0.479], ["Si", 0.1667, 1.0, 0.479], ["Si", 0.3333, 0.3333, 0.479], ["Si", 0.5, 0.6667, 0.479], ["Si", 0.5, 0.1667, 0.479], ["Si", 0.6667, 0.5, 0.479], ["Si", 0.8333, 0.8333, 0.479], ["Si", 0.6667, 1.0, 0.479], ["Si", 0.8333, 0.3333, 0.479], ["Si", 0.0, 0.6667, 0.479], ["Si", 0.0, 0.1667, 0.479], ["C", 0.1667, 0.6667, 0.4655], ["C", 0.3333, 0.0, 0.4655], ["C", 0.1667, 0.1667, 0.4655], ["C", 0.3333, 0.5, 0.4655], ["C", 0.5, 0.8333, 0.4655], ["C", 0.5, 0.3333, 0.4655], ["C", 0.6667, 0.6667, 0.4655], ["C", 0.8333, 0.0, 0.4655], ["C", 0.6667, 0.1667, 0.4655], ["C", 0.8333, 0.5, 0.4655], ["C", 0.0, 0.8333, 0.4655], ["C", 0.0, 0.3333, 0.4655], ["Si", 0.1667, 0.6667, 0.425], ["Si", 0.3333, 0.0, 0.425], ["Si", 0.1667, 0.1667, 0.425], ["Si", 0.3333, 0.5, 0.425], ["Si", 0.5, 0.8333, 0.425], ["Si", 0.5, 0.3333, 0.425], ["Si", 0.6667, 0.6667, 0.425], ["Si", 0.8333, 0.0, 0.425], ["Si", 0.6667, 0.1667, 0.425], ["Si", 0.8333, 0.5, 0.425], ["Si", 0.0, 0.8333, 0.425], ["Si", 0.0, 0.3333, 0.425], ["C", 1.0, 0.5, 0.4117], ["C", 0.1667, 0.8333, 0.4117], ["C", 0.0, 0.0, 0.4117], ["C", 0.1667, 0.3333, 0.4117], ["C", 0.3333, 0.6667, 0.4117], ["C", 0.3333, 0.1667, 0.4117], ["C", 0.5, 0.5, 0.4117], ["C", 0.6667, 0.8333, 0.4117], ["C", 0.5, 1.0, 0.4117], ["C", 0.6667, 0.3333, 0.4117], ["C", 0.8333, 0.6667, 0.4117], ["C", 0.8333, 0.1667, 0.4117], ["Si", 1.0, 0.5, 0.3711], ["Si", 0.1667, 0.8333, 0.3711], ["Si", 0.0, 0.0, 0.3711], ["Si", 0.1667, 0.3333, 0.3711], ["Si", 0.3333, 0.6667, 0.3711], ["Si", 0.3333, 0.1667, 0.3711], ["Si", 0.5, 0.5, 0.3711], ["Si", 0.6667, 0.8333, 0.3711], ["Si", 0.5, 1.0, 0.3711], ["Si", 0.6667, 0.3333, 0.3711], ["Si", 0.8333, 0.6667, 0.3711], ["Si", 0.8333, 0.1667, 0.3711], ["C", 0.1667, 0.6667, 0.3576], ["C", 0.3333, 0.0, 0.3576], ["C", 0.1667, 0.1667, 0.3576], ["C", 0.3333, 0.5, 0.3576], ["C", 0.5, 0.8333, 0.3576], ["C", 0.5, 0.3333, 0.3576], ["C", 0.6667, 0.6667, 0.3576], ["C", 0.8333, 0.0, 0.3576], ["C", 0.6667, 0.1667, 0.3576], ["C", 0.8333, 0.5, 0.3576], ["C", 0.0, 0.8333, 0.3576], ["C", 0.0, 0.3333, 0.3576], ["H", 0.1667, 0.6667, 0.3347], ["H", 0.3333, 0.0, 0.3347], ["H", 0.1667, 0.1667, 0.3347], ["H", 0.3333, 0.5, 0.3347], ["H", 0.5, 0.8333, 0.3347], ["H", 0.5, 0.3333, 0.3347], ["H", 0.6667, 0.6667, 0.3347], ["H", 0.8333, 0.0, 0.3347], ["H", 0.6667, 0.1667, 0.3347], ["H", 0.8333, 0.5, 0.3347], ["H", 0.0, 0.8333, 0.3347], ["H", 0.0, 0.3333, 0.3347], ["Si", 0.0022, 0.4987, 0.9979], ["Si", 0.1645, 0.8304, 0.9983], ["Si", 0.9988, 0.9997, 0.9991], ["Si", 0.1685, 0.3318, 0.9999], ["Si", 0.336, 0.6657, 0.9997], ["Si", 0.3313, 0.1644, 0.9996], ["Si", 0.499, 0.4994, 0.0014], ["Si", 0.6668, 0.8353, 0.0011], ["Si", 0.4962, 0.9974, 0.9991], ["Si", 0.6639, 0.3319, 0.9996], ["Si", 0.835, 0.6677, 0.9999], ["Si", 0.8329, 0.1666, 0.0002], ["C", 0.1671, 0.6655, 0.0125], ["C", 0.3307, 0.9982, 0.0129], ["C", 0.1663, 0.1649, 0.0131], ["C", 0.3333, 0.4987, 0.0139], ["C", 0.5003, 0.8338, 0.0136], ["C", 0.4982, 0.3319, 0.0133], ["C", 0.6673, 0.6672, 0.0131], ["C", 0.833, 0.0011, 0.0134], ["C", 0.6657, 0.1657, 0.0129], ["C", 0.8337, 0.4992, 0.0124], ["C", 0.0001, 0.8332, 0.0131], ["C", 0.0001, 0.3321, 0.0127], ["Si", 0.1665, 0.6664, 0.0532], ["Si", 0.3324, 0.9992, 0.0535], ["Si", 0.1666, 0.166, 0.0536], ["Si", 0.333, 0.4996, 0.054], ["Si", 0.4998, 0.8336, 0.0539], ["Si", 0.4994, 0.3328, 0.0539], ["Si", 0.6669, 0.6668, 0.0539], ["Si", 0.8333, 0.0004, 0.0539], ["Si", 0.6666, 0.1664, 0.0536], ["Si", 0.8338, 0.4998, 0.0534], ["Si", 0.0005, 0.8334, 0.0536], ["Si", 0.9998, 0.3333, 0.0535], ["C", 0.1667, 0.5, 0.0673], ["C", 0.3333, 0.8333, 0.0673], ["C", 0.1667, 1.0, 0.0673], ["C", 0.3333, 0.3333, 0.0673], ["C", 0.5, 0.6667, 0.0673], ["C", 0.5, 0.1667, 0.0673], ["C", 0.6667, 0.5, 0.0673], ["C", 0.8333, 0.8333, 0.0673], ["C", 0.6667, 1.0, 0.0673], ["C", 0.8333, 0.3333, 0.0673], ["C", 0.0, 0.6667, 0.0673], ["C", 0.0, 0.1667, 0.0673], ["Si", 0.1667, 0.5, 0.1078], ["Si", 0.3333, 0.8333, 0.1078], ["Si", 0.1667, 1.0, 0.1078], ["Si", 0.3333, 0.3333, 0.1078], ["Si", 0.5, 0.6667, 0.1078], ["Si", 0.5, 0.1667, 0.1078], ["Si", 0.6667, 0.5, 0.1078], ["Si", 0.8333, 0.8333, 0.1078], ["Si", 0.6667, 1.0, 0.1078], ["Si", 0.8333, 0.3333, 0.1078], ["Si", 0.0, 0.6667, 0.1078], ["Si", 0.0, 0.1667, 0.1078], ["C", 0.1667, 0.6667, 0.1213], ["C", 0.3333, 0.0, 0.1213], ["C", 0.1667, 0.1667, 0.1213], ["C", 0.3333, 0.5, 0.1213], ["C", 0.5, 0.8333, 0.1213], ["C", 0.5, 0.3333, 0.1213], ["C", 0.6667, 0.6667, 0.1213], ["C", 0.8333, 0.0, 0.1213], ["C", 0.6667, 0.1667, 0.1213], ["C", 0.8333, 0.5, 0.1213], ["C", 0.0, 0.8333, 0.1213], ["C", 0.0, 0.3333, 0.1213], ["Si", 0.1667, 0.6667, 0.1618], ["Si", 0.3333, 0.0, 0.1618], ["Si", 0.1667, 0.1667, 0.1618], ["Si", 0.3333, 0.5, 0.1618], ["Si", 0.5, 0.8333, 0.1618], ["Si", 0.5, 0.3333, 0.1618], ["Si", 0.6667, 0.6667, 0.1618], ["Si", 0.8333, 0.0, 0.1618], ["Si", 0.6667, 0.1667, 0.1618], ["Si", 0.8333, 0.5, 0.1618], ["Si", 0.0, 0.8333, 0.1618], ["Si", 0.0, 0.3333, 0.1618], ["C", 1.0, 0.5, 0.1751], ["C", 0.1667, 0.8333, 0.1751], ["C", 0.0, 0.0, 0.1751], ["C", 0.1667, 0.3333, 0.1751], ["C", 0.3333, 0.6667, 0.1751], ["C", 0.3333, 0.1667, 0.1751], ["C", 0.5, 0.5, 0.1751], ["C", 0.6667, 0.8333, 0.1751], ["C", 0.5, 1.0, 0.1751], ["C", 0.6667, 0.3333, 0.1751], ["C", 0.8333, 0.6667, 0.1751], ["C", 0.8333, 0.1667, 0.1751], ["Si", 1.0, 0.5, 0.2157], ["Si", 0.1667, 0.8333, 0.2157], ["Si", 0.0, 0.0, 0.2157], ["Si", 0.1667, 0.3333, 0.2157], ["Si", 0.3333, 0.6667, 0.2157], ["Si", 0.3333, 0.1667, 0.2157], ["Si", 0.5, 0.5, 0.2157], ["Si", 0.6667, 0.8333, 0.2157], ["Si", 0.5, 1.0, 0.2157], ["Si", 0.6667, 0.3333, 0.2157], ["Si", 0.8333, 0.6667, 0.2157], ["Si", 0.8333, 0.1667, 0.2157], ["C", 0.1667, 0.6667, 0.2292], ["C", 0.3333, 0.0, 0.2292], ["C", 0.1667, 0.1667, 0.2292], ["C", 0.3333, 0.5, 0.2292], ["C", 0.5, 0.8333, 0.2292], ["C", 0.5, 0.3333, 0.2292], ["C", 0.6667, 0.6667, 0.2292], ["C", 0.8333, 0.0, 0.2292], ["C", 0.6667, 0.1667, 0.2292], ["C", 0.8333, 0.5, 0.2292], ["C", 0.0, 0.8333, 0.2292], ["C", 0.0, 0.3333, 0.2292], ["H", 0.1667, 0.6667, 0.2521], ["H", 0.3333, 0.0, 0.2521], ["H", 0.1667, 0.1667, 0.2521], ["H", 0.3333, 0.5, 0.2521], ["H", 0.5, 0.8333, 0.2521], ["H", 0.5, 0.3333, 0.2521], ["H", 0.6667, 0.6667, 0.2521], ["H", 0.8333, 0.0, 0.2521], ["H", 0.6667, 0.1667, 0.2521], ["H", 0.8333, 0.5, 0.2521], ["H", 0.0, 0.8333, 0.2521], ["H", 0.0, 0.3333, 0.2521], ["Sc", 0.9538, 0.6607, 0.7062], ["O", 0.6672, 0.4333, 0.7894], ["Zr", 0.7937, 0.3803, 0.7537], ["Zr", 0.6691, 0.7932, 0.7735], ["O", 0.4311, 0.1491, 0.8464], ["O", 0.41, 0.9955, 0.7388], ["Sc", 0.4646, 0.1307, 0.646], ["Sc", 0.6617, 0.3476, 0.8853], ["Sc", 0.5353, 0.1834, 0.7122], ["O", 0.6607, 0.4769, 0.8511], ["O", 0.1502, 0.0965, 0.8509], ["O", 0.7268, 0.989, 0.7907], ["O", 0.493, 0.9911, 0.6213], ["N", 0.7173, 0.905, 0.6775], ["Zr", 0.7395, 0.7435, 0.6535], ["N", 0.984, 0.9943, 0.9628], ["Sc", 0.1324, 0.262, 0.8353], ["O", 0.3346, 0.2227, 0.7411], ["O", 0.1702, 0.3861, 0.7337], ["O", 0.512, 0.6846, 0.8965], ["O", 0.1526, 0.8407, 0.6235], ["O", 0.9778, 0.4868, 0.623], ["O", 0.1894, 0.3481, 0.6212], ["O", 0.5019, 0.5033, 0.9653], ["O", 0.8372, 0.8432, 0.9101], ["O", 0.1472, 0.9839, 0.906], ["Zr", 0.7517, 0.6432, 0.8197], ["N", 0.8542, 0.7911, 0.7872], ["Sc", 0.9975, 0.8483, 0.9405], ["O", 0.2298, 0.4095, 0.6765], ["O", 0.0113, 0.0265, 0.6241], ["Sc", 0.7747, 0.0932, 0.7033], ["O", 0.4073, 0.8232, 0.8439], ["Sc", 0.3752, 0.9747, 0.8213], ["O", 0.4425, 0.7788, 0.7807], ["Sc", 0.8241, 0.4945, 0.9427], ["Sc", 0.0355, 0.3338, 0.9391], ["O", 0.5155, 0.51, 0.6208], ["Sc", 0.5192, 0.4161, 0.7553], ["O", 0.1712, 0.33, 0.9652], ["Sc", 0.6038, 0.2927, 0.8241], ["N", 0.5271, 0.6108, 0.7461], ["O", 0.6674, 0.0188, 0.9039], ["Sc", 0.3369, 0.6069, 0.7531], ["N", 0.493, 0.0021, 0.9625], ["Sc", 0.4789, 0.8593, 0.8862], ["N", 0.7106, 0.1817, 0.7365], ["N", 0.4923, 0.1755, 0.911], ["O", 0.834, 0.5089, 0.6723], ["Sc", 0.5591, 0.7392, 0.7072], ["N", 0.3527, 0.6651, 0.9634], ["O", 0.577, 0.6629, 0.8127], ["Sc", 0.0743, 0.3199, 0.7723], ["Sc", 0.98, 0.992, 0.8796], ["Sc", 0.3124, 0.1459, 0.8825], ["N", 0.1199, 0.6736, 0.6827], ["Sc", 0.1173, 0.4932, 0.6999], ["O", 0.0796, 0.1643, 0.7959], ["Sc", 0.3202, 0.9877, 0.9376], ["O", 0.8302, 0.1641, 0.9631], ["O", 0.3235, 0.8285, 0.9103], ["N", 0.6471, 0.397, 0.7284], ["O", 0.9629, 0.1514, 0.9091], ["N", 0.1598, 0.826, 0.961], ["Sc", 0.2361, 0.2679, 0.7058], ["Sc", 0.2378, 0.0039, 0.7542], ["Sc", 0.3809, 0.6478, 0.8188], ["O", 0.3421, 0.6629, 0.6227], ["O", 0.8417, 0.6693, 0.9643], ["Sc", 0.7066, 0.6662, 0.8859], ["O", 0.7333, 0.2543, 0.8501], ["Zr", 0.8019, 0.3298, 0.6531], ["O", 0.6729, 0.8304, 0.6207], ["O", 0.9412, 0.7961, 0.6715], ["N", 0.0829, 0.1168, 0.682], ["Sc", 0.5796, 0.0076, 0.7626], ["O", 0.1633, 0.4954, 0.9115], ["N", 0.3344, 0.0545, 0.6814], ["O", 0.976, 0.5068, 0.7314], ["O", 0.3504, 0.6987, 0.714], ["O", 0.8331, 0.6723, 0.6214], ["N", 0.9243, 0.1414, 0.8484], ["Zr", 0.6429, 0.1539, 0.9391], ["O", 0.2358, 0.4912, 0.79], ["Sc", 0.1364, 0.9905, 0.6568], ["N", 0.6791, 0.5075, 0.912], ["Sc", 0.8362, 0.19, 0.8827], ["O", 0.3376, 0.168, 0.9638], ["Sc", 0.7935, 0.1545, 0.8168], ["O", 0.6711, 0.9094, 0.7357], ["N", 0.0049, 0.4932, 0.9607], ["Sc", 0.3724, 0.5239, 0.6444], ["Zr", 0.0233, 0.9525, 0.8123], ["O", 0.668, 0.8374, 0.9651], ["N", 0.8382, 0.1702, 0.6263], ["O", 0.1163, 0.8424, 0.7278], ["O", 0.5534, 0.6113, 0.6743], ["Sc", 0.3144, 0.4911, 0.8886], ["Sc", 0.1968, 0.6619, 0.9402], ["O", 0.2756, 0.4733, 0.8469], ["Sc", 0.2802, 0.8551, 0.7032], ["N", 0.3499, 0.3335, 0.9013], ["Sc", 0.5147, 0.6737, 0.9437], ["O", 0.8171, 0.3342, 0.91], ["Zr", 0.4714, 0.339, 0.9364], ["N", 0.1999, 0.9481, 0.7977], ["N", 0.6565, 0.3301, 0.9625], ["O", 0.3188, 0.152, 0.6228], ["N", 0.8767, 0.804, 0.8489], ["N", 0.6413, 0.1435, 0.6748], ["O", 0.8995, 0.3184, 0.7885], ["Sc", 0.8303, 0.9941, 0.9391], ["O", 0.648, 0.3102, 0.6229], ["Sc", 0.0039, 0.6633, 0.6457], ["Sc", 0.6571, 0.9877, 0.644], ["Zr", 0.0369, 0.2162, 0.6505], ["O", 0.5622, 0.1124, 0.8], ["O", 0.9424, 0.2955, 0.6811]]}, "definitions": "The barrier for holes is the channel's valence edge less the insulator's, and that for electrons is the insulator's conduction edge less the channel's. By our own rule, the glass's valence edge passes over one filled level for every 20 anions, which in oxides usually puts it 0.2 to 0.7 eV under the highest, and with nitrogen can put it further. Its conduction edge passes over up to as many empty levels that are spread over fewer than ten atoms.", "run_times": ["r²SCAN and HSE06 on the channel's crystal (8 atoms): 8 s on 16 vCPUs (Intel Xeon).", "melt, quench and vibrations of the glass with PET-MAD, 6 runs (108 atoms): 1,032 to 2,112 s each on 4 vCPUs (AMD EPYC, Intel Xeon).", "r²SCAN relaxation of the glass in the DFT code, 6 runs (108 atoms): 153 to 685 s each on 16 vCPUs (Intel Xeon).", "levels of the glass in the DFT code, once with HSE06 and twice with dielectric-dependent PBE0, 6 runs (108 atoms): 438 to 894 s each on 16 vCPUs (Intel Xeon).", "melt and quench of the insulator on the channel with PET-MAD, 10 runs (286 atoms): 1,206 to 2,056 s each on 16 vCPUs (AMD EPYC, Intel Xeon).", "r²SCAN relaxation of the stack in the DFT code, 10 runs (382 atoms): 222 to 568 s each on 16 vCPUs (Intel Xeon)."]}